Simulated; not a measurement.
{"formula": "SrRuO4", "space_group": "I4_1/a", "property": "surface energy and band edges", "of": {"face": "(0 0 1)", "termination": "2 O, with SrRu at 0.97 Å beneath it as cut"}, "method": {"name": "r²SCAN on a slab, with HSE06 for the band edges that are marked so", "program": "our DFT code", "known_error": "Magnets with a gap are untested, and on ten faces of other crystals ionisation energies were on average 0.8 eV too low in r²SCAN and 0.4 eV off in HSE06, and up to 1.7 and 1.1 too low."}, "notes": ["The slab was started in the crystal's magnetic order, and no other was tried at the face.", "The band edges are the crystal's own, and leave out the face's states in the gap.", "The moments are sizes, for each element's outermost atoms, however deep those lie. Each is within a sphere whose radius is about 0.4 of its atom's shortest bond, so a change in that bond at the face changes the value by that alone.", "The cut breaks 13.8 Sr–O (2.59 Å) bonds per nm², for the two new faces together.", "The slab's atoms weren't shaken in DFT, so any distortion that orders the orbitals at the face may have been missed. In our tests with a U on six faces whose ions have a choice of orbitals, shaking lowered two surface energies, by 12 and 23%.", "The slab is bare and stoichiometric. A learned potential (PET-OMat) chose its cut and starting positions, from which r²SCAN relaxed it, with its middle held. A reconstruction may have been missed.", "The remaining notes are on the crystal's structure and ground state.", "r²SCAN can choose the wrong magnetic order, or give one to a crystal that really has none."], "caution": "Some of these results are doubtful; see the notes after them.", "structure": {"origin_choice": 2, "cell": {"a": 5.379, "c": 12.095}, "sites": [["Sr", "4a", 0, 0.25, 0.125], ["Ru", "4b", 0, 0.25, 0.625], ["O", "16f", 0.1367, 0.0101, 0.7052]], "relaxed_in": "r²SCAN", "starting_structure": "a calculated one from the Open Quantum Materials Database", "slab": {"atoms": 72, "thickness_A": 18.1, "surface_cell": {"a": 7.61, "b": 7.61, "gamma": 90.0}}}, "values": {"surface_energy_J_per_m2": 0.49, "ionisation_energy_eV": 5.42, "electron_affinity_eV": 4.53, "ionisation_energy_hse06_eV": 6.45, "electron_affinity_hse06_eV": 4.27, "gap_at_face_eV": 0.79, "filled_surface_states_above_valence_top_eV": 0.1, "tensile_surface_stress_averaged_over_directions_N_per_m": 0.7, "outer_atoms_move_out_from_slab_middle_A": {"O": -0.06}, "moment_within_spheres_of_topmost_atoms_μB": {"Ru": 0.78}, "their_moment_within_spheres_in_the_crystal_μB": {"Ru": 0.8}}, "ground_state": {"method": "r²SCAN", "program": "our DFT code", "energy_above_hull_meV_per_atom": 0, "magnetic_order": "antiferromagnetic"}, "notes_on_the_results": {"notes": ["The surface stress isn't converged with thickness: a thinner slab gives 1.4 N/m.", "The remaining notes are on the crystal's structure and ground state.", "An estimate puts this formula's other structure higher. It rests on a stored DFT result in VASP's r²SCAN, shifted by a fit to the scale of our DFT code's r²SCAN. Only the shift depends on a structure that a learned potential relaxed.", "Without a U, the gap in r²SCAN of a compound with moments on an open d shell can be several times too narrow.", "The ground state leaves out spin–orbit coupling, which is strong on Ru, and can change or remove the moments, and with them the order and any gap."]}, "run_times": {"this_property": ["The learned potential PET-OMat, first guess at the structure, which DFT may not use (24 atoms): 9 s on 4 vCPUs (AMD EPYC).", "The learned potential PET-OMat, screening and relaxations of candidate slabs, 4 runs: from 3.0 min (at most 96 atoms, 1 face) to 11 min (at most 200 atoms, 5 faces) on 16 vCPUs (AMD EPYC), summing to 28 min.", "Our DFT code, r²SCAN relaxation in a fixed cell, 9 runs (spin-polarised, cell with vacuum): from 82 s (48 atoms, 9 k-points, 13 steps) to 6.4 min (120 atoms, 12 k-points, 7 steps) on 16 vCPUs, summing to 25 min.", "Our DFT code, r²SCAN single point, 16 runs (spin-polarised): from 23 s (24 atoms, 84 k-points) to 2.5 min (120 atoms, 12 k-points, cell with vacuum) on 16 vCPUs (AMD EPYC), summing to 17 min.", "Our DFT code, r²SCAN single point with band energies, 6 runs (spin-polarised): from 11 s (24 atoms, 3×3×3 k-mesh, bands at 1 k-point) to 4.8 min (120 atoms, 12 k-points, bands at 17 k-points, cell with vacuum) on 16 vCPUs (AMD EPYC), summing to 14 min.", "Our DFT code, HSE06 single point with band energies (24 atoms, 3×3×3 k-mesh, bands at 1 k-point, spin-polarised): 58 s on 16 vCPUs (AMD EPYC).", "Our DFT code, HSE06 single point, 2 runs (48 atoms, 9 k-points, spin-polarised, cell with vacuum): 40 to 90 min each on 16 vCPUs.", "Our DFT code, HSE06 single point, 2 runs (72 atoms, 6 k-points, spin-polarised, cell with vacuum): 65 to 81 min each on 32 vCPUs (AMD EPYC).", "Together these used 135 vCPU-hours.", "These runs were for 5 cuts of its faces together."]}}